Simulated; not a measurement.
{"formula": "Bi2Se3", "space_group": "Pnma", "property": "large polarons", "method": {"name": "r²SCAN+rVV10, by Fröhlich's model and Feynman's solution of it, from the band masses, the Born charges and the vibrations at Γ, with the response to a field in r²SCAN", "program": "dft", "known_error": "In our tests on six simple semiconductors and halides, the electrons' coupling lay within 20% of the value that follows from measurements in five (listed by Devreese, arXiv:cond-mat/0004497) and was half of it in CuCl (whose measured phonon we took from memory), and holes, edges of d or f bands and compounds of Pb, Bi or Po weren't tested."}, "notes": ["Spin–orbit coupling is left out. Where an edge is made of the levels of Bi or Se, other than s levels, it can change that carrier's mass severalfold, and the other values change with the mass.", "Masses are in electron masses, at the polar phonons' energy from each band edge, and α is the Fröhlich coupling. The model leaves out short-range forces, which can trap a carrier whatever its α.", "Here k is in the reciprocal vectors of the cell that is given.", "The remaining notes are on the crystal's structure and ground state.", "A real form can lie above another if it is made at high pressure or temperature. DFT can also misrank two forms, as r²SCAN puts rutile above anatase, and hcp Co above bcc.", "Without spin–orbit coupling, the gap in r²SCAN+rVV10 of a compound of Pb, Bi or Po can be far wider than the real one, as it is in PbTe and Bi₂Te₃.", "With spin–orbit coupling a gap in r²SCAN+rVV10 is usually too narrow, so it needn't be nearer the real one than the gap without."], "caution": "Some of these results are doubtful; see the notes after them.", "structure": {"cell": {"a": 11.963, "b": 4.121, "c": 11.541}, "sites": [["Bi", "4c", 0.0147, 0.25, 0.171], ["Bi", "4c", 0.3449, 0.25, 0.9614], ["Se", "4c", 0.0534, 0.25, 0.633], ["Se", "4c", 0.2161, 0.25, 0.3027], ["Se", "4c", 0.3745, 0.25, 0.5531]], "relaxed_in": "r²SCAN+rVV10", "starting_structure": "a measured one from the Crystallography Open Database"}, "values": {"electron_frohlich_coupling": null, "electron_polaron_binding_meV": null, "electron_polaron_mass_m_e": null, "hole_frohlich_coupling": 1.2, "hole_polaron_binding_meV": 21, "hole_polaron_mass_m_e": 1.1, "mean_longitudinal_polar_phonon_meV": 18}, "ground_state": {"method": "r²SCAN+rVV10", "program": "dft", "energy_above_hull_meV_per_atom": 11, "magnetic_order": "none"}, "notes_on_the_results": {"notes": ["ε∞ is 15.14 and ε₀ is 67.3, and 1/ε∞ − 1/ε₀, as a mean over directions, is 0.0493. The longitudinal polar modes that screen most lie between 13 and 22 meV.", "Electrons, at a point near k = (0, 0, 0.2): the conductivity mass is 0.38, and α uses ⟨√m⟩² = 0.41. Summed over the polar modes, α is 0.89, and with a mean phonon of 18 meV the length √(ħ/2mω) is 23.0 Å. The polaron is bound by 15.8 meV, and its mass is 0.45. None of these numbers for the electrons counts as a value, since in r²SCAN+rVV10 another valley at a point near k = (0.35, 0.27, 0), or a flat stretch of the band, lies within 0.05 eV of their edge, and the model leaves that out.", "Holes, at a point near k = (0, 0, 0.22): the conductivity mass is 0.82, and α uses ⟨√m⟩² = 0.75. Summed over the polar modes, α is 1.20, and with a mean phonon of 17 meV the length √(ħ/2mω) is 17.2 Å. The polaron is bound by 21.1 meV, and its mass is 1.1. With the band's anisotropy, the coupling adds to the polaron's mass, to first order, as α = 1.59 would in a round band. By direction and band, the masses run from about 0.29 to 4.6 or more, so one mass stands for them only roughly. At 0.29 Å⁻¹ from this edge the band is still within 0.01 eV of it, so these carriers' values are rough.", "Each band within 0.12 eV of an edge is calculated out to 0.4 Å⁻¹ from it, and interpolated smoothly between the calculated directions. The conductivity mass is from the carriers' mean squared speed in those bands, by Boltzmann's weights. Their kT is set to two fifths of the phonons' energy, so that a parabolic band's current would be carried at that energy.", "For the coupling and the range of masses, a band is taken as a parabola in each direction, which understates α and the polaron's mass where it flattens further out. Where it doesn't reach the phonons' energy, the parabola is fitted where it comes nearest to that, and is rough. In the coupling, a split-off band counts by its Boltzmann factor at 300 K, or is left out if it's over 0.04 eV away and flat in some direction. A polaron's mass is the conductivity mass times the factor that Feynman's whole solution gives for the ellipsoid that best fits its band.", "The lowest vibration at Γ, at 13 cm⁻¹, is too near zero to tell whether the crystal would distort.", "With so narrow a calculated gap, ε∞ and a light band's mass can be far off, and the polarons' values with them.", "The remaining notes are on the crystal's structure and ground state.", "The crystal lies 11 meV per atom above another structure of this formula, a measured one (COD 9011965) in space group R-3m.", "The ground state's band edges weren't searched for again with spin–orbit coupling, so its gap with that may be too wide."]}, "run_times": {"this_property": ["r²SCAN+rVV10 finite-difference Γ-point phonons with their ground state (20 atoms, 40 k-points): 3.9 min on 16 vCPUs (AMD EPYC).", "r²SCAN DFPT permittivity and Born charges with their ground state (20 atoms, 40 k-points, further k-points of its own for the field's response): 2.7 min on 16 vCPUs (AMD EPYC).", "r²SCAN+rVV10 single point with band energies, 4 runs (20 atoms, 20 k-points): from 12 s (bands at 10 k-points) to 81 s (bands at 169 k-points) on 16 vCPUs, summing to 2.5 min.", "r²SCAN+rVV10 single point with band energies, 3 runs (20 atoms, 20 k-points): from 16 s (bands at 1 k-point) to 24 s (bands at 10 k-points) on 4 vCPUs, summing to 56 s.", "Together these used 2.5 vCPU-hours."]}}